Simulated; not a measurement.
{"formula": "AgSnO(PO4)", "space_group": "C2/c", "property": "point defect", "of": {"defect": "interstitial Sn"}, "method": {"name": "HSE06 supercell at one k-point, with the atoms held where r²SCAN left them after a search in PBEsol, and corrected for its size", "program": "VASP 6.6.1, with our DFT code for the band gap and the permittivities, and pydefect 0.10.1 for the correction"}, "notes": ["Charges from +4 to 0 were calculated, in a supercell of 80 atoms whose images lie 10.3 Å apart. There, at one mean-value k-point, away from Γ, VASP relaxed 19 defect structures with PBEsol, and then, with r²SCAN, the best at each charge that the defect held. A relaxation stops, often at its first step in the second functional, once it is predicted to gain under 4 meV more in the first or 8 meV in the second, and that gain is counted. One that runs out of steps may have up to 50 meV left. The size correction (after Kumagai and Oba) uses a static permittivity of 8.1 to 11.5 by axis.", "The remaining notes are on the crystal's structure and ground state.", "r²SCAN puts Cu's and Ag's filled d levels too high, so such a compound's gap is typically 0.8 to 1.5 eV too narrow, and can close."], "caution": "Some of these results are doubtful; see the notes after them.", "values": {"host_band_gap_eV": 3.19, "stable_charges": [2, 0], "further_charges_may_be_stable": true, "transition_levels": [{"charges": "+2/0", "above_valence_band_eV": 2.24, "below_conduction_band_eV": 0.96}]}, "structure": {"cell": {"a": 6.944, "b": 8.795, "c": 7.253, "beta": 116.1}, "sites": [["Ag", "4e", 0, 0.3363, 0.25], ["Sn", "4a", 0, 0, 0], ["P", "4e", 0, 0.6818, 0.25], ["O", "4e", 0, 0.0827, 0.25], ["O", "8f", 0.0905, 0.2173, 0.6317], ["O", "8f", 0.1779, 0.4233, 0.9006]], "relaxed_in": "r²SCAN", "starting_structure": "a calculated one from the Alexandria database"}, "ground_state": {"method": "r²SCAN", "program": "our DFT code", "energy_above_hull_meV_per_atom": 30, "magnetic_order": "none"}, "notes_on_the_results": {"notes": ["VASP then ran HSE06 on four of the defect's structures and on the perfect cell, with the atoms held. Those are the states that were stable in r²SCAN or might become so, and the hybrid hasn't tested any other charge. The valence-band top is the perfect cell's highest level, moved by r²SCAN's step from its k-point to the true top, and the gap of 3.2 eV is HSE06's by our DFT code. These values leave out spin–orbit coupling, which narrows the ground state's gap by 0.06 eV.", "As the Fermi level rises through the gap, the defect's charge goes from +2 to 0. (+2/0) lies 2.24 eV above the valence-band top and 0.96 eV below the conduction-band bottom. It takes more than one electron at once (negative U), and there the charge +1 lies 0.69 eV higher. No negative state was found to be stable in the gap.", "Counting from the valence-band top, the study from r²SCAN's energies, in the same gap, has (+2/0) at 2.17 eV.", "At a charge of +2, it has 3 O at 2.09 to 2.49 Å, and one Ag atom has moved 2.6 Å away from it. At a charge of 0, it has 4 O at 2.17 to 2.23 Å and 1 Ag at 2.55 Å, and one Sn atom has moved 1.6 Å away from it.", "No run was made at a negative charge, since the search stops where PBEsol shows no level of the defect's own for more electrons, so such a state isn't ruled out. Not every starting structure settled in the search for a distortion that traps an electron at a charge of +4, so a lower state at a charge of +3 may have been missed.", "Only its likeliest places were calculated, so a lower one may have been missed. At a charge of +2 it has pushed one Ag so far that it may have taken that atom's site, and left that atom as the interstitial. The two may then cost less apart. Only the nearest neighbours are listed, so longer bonds may be left out.", "HSE06 often makes so wide a gap too narrow, by a few tenths of an eV or, in the widest, by over 2 eV, so levels may lie further from one edge or both than is given, and one just inside the true gap may be missed."], "on_the_method": {"known_error": "This sort of defect wasn't checked systematically, but donors' levels deeper than 0.1 eV were 0.3 eV from measured ones on average, and anion vacancies' 0.5 eV."}}, "run_times": {"this_property": ["Our DFT code, r²SCAN single point (16 atoms, 48 k-points): 16 s on 4 vCPUs (Intel Xeon).", "Our DFT code, HSE06 single point with band energies (16 atoms, 48 k-points, bands at 2 k-points): 29 s on 16 vCPUs (AMD EPYC).", "Our DFT code, r²SCAN single point with band energies (16 atoms, 100 k-points, bands at 4 k-points): 20 s on 4 vCPUs (Intel Xeon).", "Our DFT code, r²SCAN DFPT Γ-point phonons, permittivity and Born charges with their ground state (16 atoms, 84 k-points, further k-points of its own for the field's response): 1.9 min on 16 vCPUs (Intel Xeon).", "pydefect, finite-size charge corrections, 21 runs: 2 to 3 s each on 4 vCPUs, summing to 52 s.", "Its runs, timed or not, include those on the perfect crystal, and the semilocal search for the defect's structures."]}}